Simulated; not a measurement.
{"formula": "Rb3AlF6", "space_group": "C2/m", "property": "refractive index and optical absorption", "method": {"name": "r²SCAN by independent particles, moved to HSE06's gap, without excitons, local fields, phonons or spin–orbit coupling", "program": "dft", "known_error": "In our tests on 54 crystals with direct gaps over 1.2 eV, it missed the refractive index measured below the gap by 3% on average, while Abbe numbers were about a quarter too high, and absorption near the edge was often only half the measured."}, "notes": ["The onsets rest on HSE06's gap, which is too narrow in such halides, and leave out excitons, which lower a real edge and so take back part of that error. In our tests on five, that gap lay from 1.5 eV under the measured edge of absorption to 0.3 above it.", "The remaining notes are on the crystal's structure and ground state.", "The crystal lies 9 meV per atom above another structure of this formula, one from OQMD in space group I4/m.", "The gap of a halide in r²SCAN is typically 25 to 35% too narrow, by our tests."], "values": {"refractive_index_at_long_wavelengths": 1.42, "electronic_permittivity": 2.0, "refractive_index_at_589_nm": 1.42, "birefringence_at_long_wavelengths": 0.001, "birefringence_at_589_nm": 0.001, "abbe_number": 110, "onset_of_direct_absorption_at_1_per_μm_eV": 9.03, "onset_above_band_gap_eV": 0.51, "onset_of_direct_absorption_at_10_per_μm_eV": 9.7, "direct_absorption_at_589_nm_per_μm": 0, "efficiency_of_an_ideal_solar_cell_0.5_μm_thick_by_direct_absorption_percent": 0.0}, "structure": {"cell": {"a": 10.717, "b": 6.159, "c": 6.374, "beta": 124.48}, "sites": [["Rb", "2a", 0, 0, 0], ["Rb", "4i", 0.2443, 0, 0.7396], ["Al", "2d", 0, 0.5, 0.5], ["F", "4i", 0.3011, 0, 0.2358], ["F", "8j", 0.0379, 0.2915, 0.3412]], "relaxed_in": "r²SCAN", "starting_structure": "a calculated one from the Alexandria database"}, "ground_state": {"method": "r²SCAN", "program": "dft", "energy_above_hull_meV_per_atom": 9, "magnetic_order": "none"}, "notes_on_the_results": {"notes": ["Every transition is moved up by 1.30 eV, which makes the least direct gap 8.62 eV, as in HSE06. The band gap in HSE06 is 8.52 eV, and without phonons nothing is absorbed between the two.", "The transition across r²SCAN's least direct gap, at Γ, is forbidden or nearly so: its Kane energy 2|p|²/m is under 0.01 eV. The first transition at that point whose mean Kane energy is 1 eV or more lies 0.41 eV higher.", "Direct absorption that is under 1 per μm, but can still matter in a thick piece, begins at the least direct gap of 8.62 eV.", "The polarisations' onsets lie close together: their spread, from where one reaches 1 per μm to where all do, is 0.02 eV.", "Up to 16 eV, the mean ε₂, smoothed by 0.1 eV, has a peak of 1.9 at 12.7 eV.", "The remaining notes are on the crystal's structure and ground state.", "The crystal's relaxation began in space group P2_1/c with 20 atoms in the primitive cell, and ended within 0.03 Å of the higher symmetry of space group C2/m."]}, "run_times": {"this_property": ["HSE06 single point with band energies (10 atoms, 3×3×3 k-mesh, bands at 5 k-points): 8 s on 16 vCPUs (Intel Xeon).", "r²SCAN single point with independent-particle optics (10 atoms, 5×5×5 k-mesh, 77 bands, k·p interpolation between the k-points): 38 s on 4 vCPUs (Intel Xeon).", "r²SCAN single point with independent-particle optics (10 atoms, 5×5×5 k-mesh, 1 k-point for the optics, 26 empty bands): 15 s on 4 vCPUs (Intel Xeon).", "Together these used 5.7 vCPU-minutes."]}}